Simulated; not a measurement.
{"formula": "Pt4Cu5Al", "space_group": "P-1", "property": "Bader charges", "method": {"name": "r²SCAN, with Bader's analysis of the density", "program": "our DFT code", "known_error": "In our tests on over 100 crystals, our DFT code's and VASP's mean charges of an element differed by 0.01 e in the median, and by about 0.3 e at most, in perchlorates, where our DFT code's match a calculation with all the electrons."}, "notes": ["Sites are numbered by element in the order of the structure's list, and are given only where an element's atoms differ by 0.05 e or more.", "A Bader charge is not an oxidation state: in a salt it's usually smaller, and in an alloy it also counts how the atoms share the space.", "Our own script averages the atoms' charges, and gives any maximum of the density on a bond between two like atoms of a non-metal or metalloid to those atoms.", "Electrons between the atoms, as in an electride, count as an atom's unless the density has a maximum there.", "The values leave out spin–orbit coupling."], "structure": {"cell": {"a": 4.427, "b": 5.271, "c": 6.134, "alpha": 76.04, "beta": 74.06, "gamma": 78.96}, "sites": [["Pt", "2i", 0.1849, 0.7947, 0.6114], ["Pt", "2i", 0.386, 0.6032, 0.1983], ["Cu", "1a", 0, 0, 0], ["Cu", "2i", 0.2117, 0.2881, 0.601], ["Cu", "2i", 0.4108, 0.0909, 0.1976], ["Al", "1c", 0, 0.5, 0]], "relaxed_in": "r²SCAN", "starting_structure": "a calculated one from the Alexandria database"}, "values": {"mean_charges_e": {"Pt": -0.85, "Cu": 0.26, "Al": 2.13}, "charges_of_unlike_sites_e": {"Pt1": -0.78, "Pt2": -0.93, "Cu1": 0.08, "Cu2": 0.31, "Cu3": 0.29}, "mean_basin_volumes_Å3": {"Pt": 18.5, "Cu": 10.7, "Al": 5.1}}, "ground_state": {"method": "r²SCAN", "program": "our DFT code", "energy_above_hull_meV_per_atom": 29, "magnetic_order": "none"}, "run_times": {"this_property": ["Our DFT code, r²SCAN single point with Bader charges (10 atoms, 672 k-points): 35 s on 16 vCPUs (AMD EPYC)."]}}